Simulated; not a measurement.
{"formula": "Pd3Sn2", "space_group": "Ibam", "property": "relaxed structure and formation energy", "method": {"name": "r²SCAN", "program": "dft", "known_error": "On alloys and other crystals with few anions or none in our tests, it missed measured formation enthalpies by 0.05 eV per atom and volumes by 1.5% on average. Its competing phases and elements may have used any of our builds. Put on one zero, their energies agreed within 0.13 meV per atom in nine of ten, but about one magnetic run in fifty ended in another state."}, "notes": ["A learned potential took the relaxation's first steps, and DFT finished it. No distortion of lower symmetry was looked for, except any that an order of spins or orbitals brings, so the crystal may be unstable against one.", "The values with spin–orbit coupling rest on a further run, with no atom moved. All the others leave it out.", "The hull is built from a list of measured and predicted phases of these elements, in the same method. Most of those were relaxed by a learned potential and then loosely by DFT, which in a few left the potential's cell as it was.", "In our tests the cohesive energies of 22 transition metals missed by 0.4 eV per atom on average, and a compound carries its elements' errors in proportion.", "The states at the Fermi level are averaged over about 0.1 eV.", "A label such as Pd1 counts that element's sites, in the structure's order.", "The formation energy is relative to fcc Pd (ferromagnetic in r²SCAN, unlike the real metal; the moments lower that metal by about 10 meV per Pd atom) and grey Sn.", "r²SCAN puts grey tin, the reference for Sn, about 0.1 eV per atom too far below white tin, the metal (against the real difference in Mehl et al., arXiv:2010.07168). So a metal's formation energy can be about 0.1 eV too high for each Sn atom, as our fit to measured intermetallics also finds, with a wide scatter. That changes its energy above the hull only where elemental Sn is a competing phase."], "values": {"formation_energy_eV_per_atom": -0.425, "energy_above_hull_meV_per_atom": 95, "cohesive_energy_eV_per_atom": 4.19, "band_gap_eV": 0.0, "states_at_fermi_level_per_eV_per_atom": 0.41, "unenhanced_sommerfeld_coefficient_mJ_per_K2_per_mol_of_atoms": 0.97, "density_g_per_cm3": 9.86, "volume_Å3_per_atom": 18.75, "magnetic_order": "none", "formation_energy_with_spin_orbit_eV_per_atom": -0.418, "band_gap_with_spin_orbit_eV": 0.0, "states_at_fermi_level_with_spin_orbit_per_eV_per_atom": 0.41, "dimensions_of_bonding": 3, "is_polar": false, "nearest_neighbours_Å": {"Pd–Pd": 2.64, "Pd–Sn": 2.68}, "neighbours": {"Pd1": "6 Pd (2 at 2.64 and 4 at 2.89 Å) and 4 Sn at 2.74 Å", "Pd2": "5 Sn at 2.68 to 2.85 Å and 5 Pd (1 at 2.83, 2 at 2.89 and 2 at 3.26 Å)", "Sn": "7 Pd at 2.68 to 2.85 Å and 2 Sn at 3.26 Å"}, "lowest_mixture_of_other_formulas": [{"formula": "Pd5Sn3", "space_group": "C2/c", "share_of_atoms": 0.8, "formation_energy_eV_per_atom": -0.523, "structure_is_by_analogy": true}, {"formula": "PdSn", "space_group": "Pnma", "share_of_atoms": 0.2, "formation_energy_eV_per_atom": -0.503, "structure_is_from": "the Materials Project"}], "energy_above_that_mixture_meV_per_atom": 95}, "measured": ["Measured on Pd3Sn2 (phase not stated): band gap 0 eV (a metal, no gap).", "Measured on Pd3Sn2 (stannopalladinite, P63/mmc): density 9.79 g/cm³ (X-ray density).", "Measured on Pd3Sn2 (stannopalladinite): density 10.2 g/cm³."], "structure": {"cell": {"a": 6.612, "b": 10.728, "c": 5.286}, "sites": [["Pd", "4a", 0, 0, 0.25], ["Pd", "8j", 0.1444, 0.4027, 0], ["Sn", "8j", 0.2524, 0.1609, 0]], "relaxed_in": "r²SCAN", "before_relaxation": {"source": "a calculated one from the Alexandria database", "space_group": "Ibam", "cell": {"a": 6.635, "b": 10.865, "c": 5.337}, "sites": [["Pd", "4a", 0, 0, 0.25], ["Pd", "8j", 0.1439, 0.4036, 0], ["Sn", "8j", 0.25, 0.1621, 0]]}}, "notes_on_the_results": {"notes": ["Another structure of this formula, one built by analogy with a form of Ni₃Sn₂, in space group Pnma, lies 80 meV per atom below the crystal. That structure has a formation energy of −0.505 eV per atom and 18.3 Å³ per atom, and is listed with 20 atoms in its primitive cell. On its own mesh of k-points, that structure's gap is zero in r²SCAN.", "No lower state came from starting with parallel spins."]}, "run_times": {"relaxation_and_ground_state": ["The learned potential PET-MAD, first guess at the structure, which DFT may not use (10 atoms): 17 s on 4 vCPUs (Intel Xeon).", "r²SCAN single point, 5 runs (10 atoms): from 14 s (192 k-points, light settings) to 50 s (72 k-points, spin-polarised) on 4 vCPUs, summing to 2.1 min.", "r²SCAN relaxation, 2 runs (10 atoms): 49 s (240 k-points, 6 steps) and 60 s (576 k-points, 5 steps) on 4 vCPUs (Intel Xeon).", "r²SCAN single point with band energies (10 atoms, 240 k-points, bands at 193 k-points): 26 s on 4 vCPUs (AMD EPYC 9R45).", "r²SCAN single point with density of states (10 atoms, 135 k-points, 1,080-point k-mesh for the density of states): 27 s on 4 vCPUs (Intel Xeon 6975P-C).", "r²SCAN+SOC single point with density of states (10 atoms, 135 k-points, 1,080-point k-mesh for the density of states): 67 s on 4 vCPUs (Intel Xeon 6975P-C).", "Together these used 25 vCPU-minutes."]}}